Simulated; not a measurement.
{"formula": "NpBr2Cl3", "space_group": "Imm2", "property": "electric field gradients and quadrupole couplings", "method": {"name": "r²SCAN+rVV10", "program": "dft", "known_error": "In our tests on 74 crystals, none a known magnet or with a U, 83 quadrupole couplings lay typically 10% from the measured ones, but small ones can be far off, and in four salts with nearly degenerate d orbitals Fe's Mössbauer splittings were mostly 1.6 to 3 times too large."}, "notes": ["The gradients are for atoms at rest. Vzz is the tensor's principal value of largest size. A coupling is the size of eQVzz/h, for the isotope's tabulated quadrupole moment Q (Stone, IAEA, INDC(NDS)-0833, 2021). A site's number counts its element's sites in the structure's order.", "Spin–orbit coupling is left out, which can move the gradients at and beside Np. In our tests it moved some heavy elements' by next to nothing, and Bi's in Bi₂Se₃ by over half.", "The gradients are those of the magnetic state, whose order, uneven filling of the orbitals or slight distortion can give a site a gradient or an asymmetry that the structure's symmetry forbids. Where it makes a site's atoms differ, the largest is given. An NQR line leaves out the hyperfine field of that order, which would split it.", "The remaining notes are on the crystal's structure and ground state.", "A partly filled 5f shell has several states in r²SCAN, and a calculation can end in one that is up to 0.1 eV per atom above the lowest, with another gap and another ranking of the magnetic orders.", "The ground state's moments on neptunium are the spins alone, without the orbital moments that spin–orbit coupling brings. The real moments on neptunium, and their order, may be quite different, or they may vanish.", "r²SCAN puts the filled 5f levels of neptunium too high and the empty ones too low, so the real gap may be much wider than r²SCAN's, as it was by 1.5 to 2 eV in our tests of three dioxides.", "r²SCAN+rVV10 can choose the wrong magnetic order, or give one to a crystal that really has none."], "structure": {"cell": {"a": 5.363, "b": 7.304, "c": 12.014}, "sites": [["Np", "2a", 0, 0, 0], ["Br", "4d", 0, 0.2516, 0.1551], ["Cl", "2b", 0, 0.5, 0.4973], ["Cl", "4d", 0, 0.242, 0.8579]], "relaxed_in": "r²SCAN+rVV10", "starting_structure": "a calculated one from the Alexandria database"}, "values": {"sites": {"Np": {"Vzz_1e21_V_per_m2": null}, "Br": {"Vzz_1e21_V_per_m2": 14.8, "asymmetry": 0.45, "isotope": "79Br", "quadrupole_coupling_size_MHz": 111, "highest_NQR_line_MHz": 57.1}, "Cl1": {"Vzz_1e21_V_per_m2": 9.41, "asymmetry": 0.29, "Vzz_axis": "along a (towards a neighbouring Np)", "isotope": "35Cl", "quadrupole_coupling_size_MHz": 18.6, "highest_NQR_line_MHz": 9.42}, "Cl2": {"Vzz_1e21_V_per_m2": 6.0, "asymmetry": 0.5, "Vzz_axis": "towards a neighbouring Np", "isotope": "35Cl", "quadrupole_coupling_size_MHz": 11.8, "highest_NQR_line_MHz": 6.16}}}, "ground_state": {"method": "r²SCAN+rVV10", "program": "dft", "energy_above_hull_meV_per_atom": 138, "magnetic_order": "antiferromagnetic"}, "notes_on_the_results": {"notes": ["In 10²¹ V/m², Vzz comes out as +24.5 (asymmetry 0.32) at Np. That isn't given as a value, since the f shell may be partly filled, and this calculation can't be relied on for which of its orbitals are filled.", "By Löwdin's projections, Cl1's p orbital along the axis of Vzz holds 1.65 electrons, and the two across it 1.84 each on average; Cl2's p orbital along the axis of Vzz holds 1.64 electrons, and the two across it 1.78 each on average. These counts move charge from anions to cations, so they compare only between sites with like neighbours, and to about 0.03 electron. In our tests an imbalance of under 0.2 electron followed the gradient poorly."]}, "run_times": {"this_property": ["r²SCAN+rVV10 single point with electric field gradients (12 atoms, 84 k-points, spin-polarised): 5.5 min on 16 vCPUs (Intel Xeon).", "r²SCAN+rVV10 single point (12 atoms, 84 k-points, spin-polarised): 7.7 min on 16 vCPUs (Intel Xeon).", "Together these used 3.5 vCPU-hours."]}}